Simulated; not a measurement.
{"formula": "Cs3KZn2H8", "space_group": "P-3m1", "property": "electric field gradients and quadrupole couplings", "method": {"name": "r²SCAN", "program": "dft", "known_error": "In our tests on 74 crystals, 83 quadrupole couplings of various elements lay typically 10% from the measured ones, and within 25% four times in five, though small ones can be far off."}, "notes": ["The gradients are for atoms at rest. Vzz is the tensor's principal value of largest size. A coupling is the size of eQVzz/h, for the isotope's tabulated quadrupole moment Q (Stone, IAEA, INDC(NDS)-0833, 2021). A site's number counts its element's sites in the structure's order.", "Our tests had no ²H.", "The remaining notes are on the crystal's structure and ground state.", "The gap in r²SCAN is typically 20 to 30% too narrow, by our tests."], "structure": {"cell": {"a": 6.314, "c": 8.366}, "sites": [["Cs", "1a", 0, 0, 0], ["Cs", "2d", "1/3", "2/3", 0.3089], ["K", "1b", 0, 0, 0.5], ["Zn", "2d", "1/3", "2/3", 0.7586], ["H", "2d", "1/3", "2/3", 0.9519], ["H", "6i", 0.192, 0.808, 0.6863]], "relaxed_in": "r²SCAN", "starting_structure": "a calculated one from the Alexandria database"}, "values": {"sites": {"Cs1": {"Vzz_1e21_V_per_m2": 0.96, "asymmetry": 0.0, "isotope": "133Cs", "quadrupole_coupling_size_MHz": 0.079, "highest_NQR_line_MHz": 0.017}, "Cs2": {"Vzz_1e21_V_per_m2": 1.94, "asymmetry": 0.0, "isotope": "133Cs", "quadrupole_coupling_size_MHz": 0.161, "highest_NQR_line_MHz": 0.034}, "K": {"Vzz_1e21_V_per_m2": -0.25, "asymmetry": 0.0, "isotope": "39K", "quadrupole_coupling_size_MHz": 0.365, "highest_NQR_line_MHz": 0.183}, "Zn": {"Vzz_1e21_V_per_m2": -2.93, "asymmetry": 0.0, "Vzz_axis": "along c (towards a neighbouring H)", "isotope": "67Zn", "quadrupole_coupling_size_MHz": 8.63, "highest_NQR_line_MHz": 2.59}, "H1": {"Vzz_1e21_V_per_m2": 0.86, "asymmetry": 0.0, "isotope": "2H", "quadrupole_coupling_size_MHz": 0.059, "highest_NQR_line_MHz": 0.045}, "H2": {"Vzz_1e21_V_per_m2": 0.73, "asymmetry": 0.07, "isotope": "2H", "quadrupole_coupling_size_MHz": 0.05, "highest_NQR_line_MHz": 0.039}}}, "ground_state": {"method": "r²SCAN", "program": "dft", "energy_above_hull_meV_per_atom": 21, "magnetic_order": "none"}, "run_times": {"this_property": ["r²SCAN single point with electric field gradients (14 atoms, 144 k-points): 5 s on 4 vCPUs (AMD EPYC)."]}}